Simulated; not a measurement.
{"formula": "InAlAs2", "space_group": "I-42d", "property": "orbital make-up of the electronic states", "method": {"name": "r²SCAN+rVV10, with Löwdin's projections of the states", "program": "our DFT code", "known_error": "In our tests on 61 crystals, our DFT code and VASP agreed within 0.05 eV on a centre and 1 point on a share nine times in ten, but another choice of orbitals often changes a share by 10 to 60% of itself, and typically moves a centre by 0.1 eV, or by 0.3 for an early metal's d and 0.7 for a metal's p."}, "notes": ["Our DFT code projects the states on free atoms' orbitals, made orthogonal by Löwdin's method, and our own script averages over energy, so counts and shares are approximate.", "A shell's centre is the mean energy of the middle 80% of its filled states, over all its element's atoms, and its marks are the means around their 10% and 90% points. Its count includes its share of the bonds, so a formally empty shell has one too.", "Energies are from the valence-band top, and states are counted down to −17 eV. A shell may have gaps between its marks, so its centre is a mean and needn't be a level. Weight in a distant band can pull a mark far out, and the centre too.", "The shares of the highest filled and the lowest empty state are means over any states that are degenerate with them. Those within 0.3 eV can differ, since a flatter band nearby can outweigh that state.", "The rest of the states lies in shells that aren't named, such as most elements' outer s, or in no orbital, as between the atoms.", "These states are calculated without spin–orbit coupling, which would split In 5p.", "The remaining notes are on the crystal's structure and ground state.", "The gap in r²SCAN+rVV10 is typically 20 to 30% too narrow, by our tests."], "caution": "Some of these results are doubtful; see the notes after them.", "structure": {"cell": {"a": 5.871, "c": 11.689}, "sites": [["In", "4a", 0, 0, 0], ["Al", "4b", 0, 0, 0.5], ["As", "8d", 0.2761, 0.25, 0.125]], "relaxed_in": "r²SCAN+rVV10", "starting_structure": "a calculated one from the Alexandria database"}, "values": {"filled_shells": {"In 5s": {"electrons_per_atom": 1.0, "centre_eV": -5.66, "lower_mark_eV": -11.0, "upper_mark_eV": -3.0}, "In 5p": {"electrons_per_atom": 1.7, "centre_eV": null, "lower_mark_eV": null, "upper_mark_eV": -0.9}, "Al 3p": {"electrons_per_atom": 1.7, "centre_eV": null, "lower_mark_eV": null, "upper_mark_eV": -1.3}, "As 4s": {"electrons_per_atom": 1.5, "centre_eV": -10.67, "lower_mark_eV": -11.8, "upper_mark_eV": -7.3}, "As 4p": {"electrons_per_atom": 3.8, "centre_eV": -2.54, "lower_mark_eV": -5.3, "upper_mark_eV": -0.8}}, "shares_within_0.3_eV_of_the_valence_band_top_percent": {"As 4p": 86, "In 5p": 7, "Al 3p": 4, "the rest": 2}, "shares_within_0.3_eV_of_the_conduction_band_bottom_percent": {"As 4s": 32, "In 5s": 30, "As 4p": 11, "In 5p": 1, "Al 3p": 1, "the rest": 24}, "shares_of_the_highest_filled_state_percent": {"As 4p": 90, "In 5p": 5, "Al 3p": 3, "the rest": 3}, "shares_of_the_lowest_empty_state_percent": {"As 4s": 36, "In 5s": 33, "As 4p": 3, "the rest": 27}}, "ground_state": {"method": "r²SCAN+rVV10", "program": "our DFT code", "energy_above_hull_meV_per_atom": 0, "magnetic_order": "none"}, "notes_on_the_results": {"notes": ["Part of In 5p lies far down, among the s bands, which pull its lower mark down to −10.8 eV, and can pull its centre too, which comes out at −3.91 eV, so neither is given as a value.", "Part of Al 3p lies far down, among the s bands, which pull its lower mark down to −10.8 eV, and can pull its centre too, which comes out at −4.53 eV, so neither is given as a value.", "At the conduction-band bottom the band is so light that few k-points lie near it, so the shares within 0.3 eV of it may be off by 10 points.", "The remaining notes are on the crystal's structure and ground state.", "An estimate puts this formula's other structure higher. It rests on a stored DFT result in our DFT code's r²SCAN, shifted by a fit to the scale of our DFT code's r²SCAN+rVV10. Only the shift depends on a structure that a learned potential relaxed."]}, "run_times": {"this_property": ["Our DFT code, r²SCAN+rVV10 single point with density of states (8 atoms, 5×5×5 k-mesh, 11×11×11 k-mesh for the density of states): 17 s on 16 vCPUs (AMD EPYC)."]}}